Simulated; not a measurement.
{"formula": "Au7Zn2Al", "space_group": "P3m1", "property": "band gap", "method": {"name": "HSE06, without phonons or spin–orbit coupling", "program": "dft", "known_error": "In our tests HSE06 closed several narrow gaps, of up to 0.3 eV, and an optical one of 0.75 eV. A zero can also be false where the real crystal has a lower symmetry."}, "caution": "The crystal's structure or ground state is in some doubt; see the notes after the results.", "values": {"band_gap_eV": 0.0, "band_gap_with_spin_orbit_eV": null}, "structure": {"cell": {"a": 4.339, "c": 10.915}, "sites": [["Au", "1a", 0, 0, 0], ["Au", "1a", 0, 0, 0.2677], ["Au", "1a", 0, 0, 0.5342], ["Au", "1b", "1/3", "2/3", 0.147], ["Au", "1b", "1/3", "2/3", 0.6881], ["Au", "1c", "2/3", "1/3", 0.3849], ["Au", "1c", "2/3", "1/3", 0.8491], ["Zn", "1a", 0, 0, 0.7665], ["Zn", "1b", "1/3", "2/3", 0.445], ["Al", "1c", "2/3", "1/3", 0.0886]], "relaxed_in": "r²SCAN", "starting_structure": "a calculated one from the Alexandria database"}, "ground_state": {"method": "r²SCAN", "program": "dft", "energy_above_hull_meV_per_atom": 65, "band_gap_eV": 0.0, "band_gap_with_spin_orbit_eV": 0.0, "magnetic_order": "none"}, "notes_on_the_results": {"notes": ["HSE06 with spin–orbit coupling wasn't run, since so plain a metal would have no gap with it either.", "The remaining notes are on the crystal's structure and ground state.", "Another structure of this formula, one from Alexandria in space group C2/c, lies 52 meV per atom below the crystal."]}, "run_times": {"this_property": ["HSE06 single point with band energies (10 atoms, 72 k-points, bands at 6 k-points): 58 s on 16 vCPUs (Intel Xeon)."]}}